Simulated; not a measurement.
{"formula": "Ag2H2F5", "space_group": "C2/m", "property": "effective masses", "method": {"name": "r²SCAN without spin–orbit coupling or phonons, as the bare bands' conductivity masses, averaged over each edge's carriers at 300 K", "program": "The DFT code and BoltzTraP2 26.3.1", "known_error": "Our tests don't cover masses that fail their checks, or that are from a gap under 0.1 eV."}, "notes": ["Carrier masses, by BoltzTraP2 on the DFT code's bands in r²SCAN without spin–orbit coupling, whose gap is 0.07 eV. They are averaged over the carriers in all of a band edge's valleys at 300 K, with one relaxation time. The figures in these notes are only a guide, and aren't given as values.", "Values are capped at 50 mₑ. A heavier mass is only rough, and the interpolation's noise can make it far too light.", "The remaining notes are on the crystal's structure and ground state.", "r²SCAN can choose the wrong magnetic order, or give one to a crystal that really has none."], "caution": "Some of these results are doubtful; see the notes after them.", "values": {"electron_mass_mₑ": null, "hole_mass_mₑ": null}, "structure": {"cell": {"a": 14.248, "b": 4.79, "c": 3.538, "beta": 97.8}, "sites": [["Ag", "4i", 0.1074, 0, 0.6282], ["H", "4i", 0.296, 0, 0.2806], ["F", "2a", 0, 0, 0], ["F", "4i", 0.2065, 0, 0.2131], ["F", "4i", 0.3696, 0, 0.336]], "relaxed_in": "r²SCAN", "starting_structure": "a calculated one from the Alexandria database"}, "ground_state": {"method": "r²SCAN", "program": "dft", "energy_above_hull_meV_per_atom": 46, "magnetic_order": "antiferromagnetic"}, "notes_on_the_results": {"notes": ["Electrons: 0.57 mₑ at 6° from c, 1.86 along b and 5.19 at 6° from the normal to the bc plane, with a harmonic mean of 1.20. Their density-of-states mass, with all bands and valleys, is 1.53 mₑ. At the edge's own wavevector, the next band of its spin lies 4.52 eV higher. Among the states within 0.1 eV of the edge, that vertical distance falls to about 3.63 eV.", "Holes: 1.58 mₑ along b, 6.22 at 5° from c and 150 at 5° from the normal to the bc plane, with a harmonic mean of 3.75. Their density-of-states mass, with all bands and valleys, is 7.68 mₑ. At the edge's own wavevector, the next band of its spin lies 0.05 eV lower. Among the states within 0.1 eV of the edge, that vertical distance falls to about 0.02 eV.", "The magnetic cell is twice as large as the crystal's primitive cell. That folds the bands, so the next band can be the same one, brought from another wavevector.", "With a gap under 0.1 eV the masses are unsure, since a slight error in the levels could close it, or change a light mass greatly.", "The remaining notes are on the crystal's structure and ground state.", "The crystal's relaxation began in space group Immm with 9 atoms in the primitive cell, and didn't keep that symmetry.", "In r²SCAN, a gap as narrow as this crystal's is often half the real one, or less."]}, "run_times": {"this_property": ["r²SCAN single point with band energies, 6 runs (18 atoms, 400 k-points, spin-polarised): from 11 s (bands at 1 k-point) to 70 s (bands at 320 k-points) on 16 vCPUs, summing to 3.3 min.", "BoltzTraP2, band interpolation and Boltzmann transport (18 atoms, 10 bands, 570 irreducible k-points): 8 s on 4 vCPUs (AMD EPYC).", "Together these used 53 vCPU-minutes."]}}